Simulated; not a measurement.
{"formula": "Ba2YInSe5", "space_group": "Cmc2_1", "property": "relaxed structure and ground state", "method": {"name": "r²SCAN+rVV10", "program": "dft", "in_general": "The crystal is relaxed with density functional theory in a plane-wave PAW code, using r²SCAN+rVV10, with spin. That is r²SCAN, a meta-GGA functional, with the nonlocal rVV10 term for dispersion forces. DFT starts from a learned potential's guess (PET-MAD or PET-OMat) where that lies near the starting structure, and from the starting structure too where the guess goes far. A few collinear magnetic orders are tried wherever a moment survives, and the relaxation keeps the starting symmetry unless such an order lowers it. All this is at 0 K, for perfectly ordered crystals, without zero-point energy, spin–orbit coupling or a Hubbard U."}, "structure": {"cell": {"a": 4.27, "b": 18.811, "c": 13.322}, "sites": [["Ba", "4a", 0, 0.1172, 0], ["Ba", "4a", 0, 0.1325, 0.3679], ["Y", "4a", 0, 0.2107, 0.6639], ["In", "4a", 0, 0.4482, 0.2449], ["Se", "4a", 0, 0.05, 0.6314], ["Se", "4a", 0, 0.291, 0.0238], ["Se", "4a", 0, 0.3129, 0.3127], ["Se", "4a", 0, 0.3568, 0.6813], ["Se", "4a", 0, 0.4948, 0.9163]], "relaxed_in": "r²SCAN+rVV10", "starting_structure": "a measured one from the Crystallography Open Database", "before_relaxation": {"space_group": "Cmc2_1", "cell": {"a": 4.252, "b": 18.74, "c": 13.271}, "sites": [["Ba", "4a", 0, 0.1171, 0], ["Ba", "4a", 0, 0.1325, 0.3682], ["Y", "4a", 0, 0.211, 0.6635], ["In", "4a", 0, 0.4481, 0.2447], ["Se", "4a", 0, 0.0502, 0.6319], ["Se", "4a", 0, 0.291, 0.0235], ["Se", "4a", 0, 0.313, 0.3119], ["Se", "4a", 0, 0.357, 0.6816], ["Se", "4a", 0, 0.4951, 0.9156]]}}, "values": {"volume_Å3_per_atom": 29.72, "density_g_per_cm3": 5.42, "formation_energy_eV_per_atom": -1.938, "cohesive_energy_eV_per_atom": 4.71, "band_gap_eV": 1.58, "least_direct_gap_eV": 1.58, "magnetic_order": "none"}, "measured": ["Measured at 153 K: a = 4.252 Å, b = 18.740 Å and c = 13.271 Å (Yin et al., Inorganic Chemistry, 2012; COD 4329518). The relaxed volume is 1.2% larger. In the measured cell, the relaxed fractional coordinates put every atom within 0.01 Å of its measured place."], "notes_on_the_results": {"notes": ["Relaxed Ba₂YInSe₅: space group Cmc2_1, 18 atoms in the primitive cell, 29.72 Å³ per atom, 5.42 g/cm³", "Neighbours: Ba1 and Ba2 have 8 Se at 3.26 to 3.84 Å. Y has 6 Se at 2.76 to 3.06 Å [YSe₆ octahedron, uneven bonds, angles 84 to 98°]. In has 4 Se (1 at 2.52, 2 at 2.62 and 1 at 2.70 Å) [InSe₄, with angles of 96, 102, 109 and 121°]. Se1 has 2 In at 2.62 Å (109° apart), 1 Y at 3.06 Å and 2 Ba at 3.60 and 3.84 Å. Se2 has 2 Y at 2.84 Å (98° apart) and 3 Ba (1 at 3.28 and 2 at 3.31 Å). Se3 has 1 In at 2.70 Å, 2 Y at 2.95 Å and 3 Ba (1 at 3.47 and 2 at 3.54 Å). Se4 has 1 Y at 2.76 Å and 4 Ba (2 at 3.26 and 2 at 3.28 Å). Se5 has 1 In at 2.52 Å and 4 Ba (2 at 3.27 and 2 at 3.33 Å). The shortest Y–In distance is 3.83 Å.", "Formation energy: −1.938 eV per atom, from bcc Ba (space group Im-3m), hcp Y (space group P6_3/mmc, ferromagnetic in r²SCAN+rVV10, unlike the real metal; the moments lower it by about 40 meV per atom), fcc In (space group Fm-3m) and trigonal Se (space group P3_121).", "Magnetism: no moments survive from a start with parallel spins.", "Band gap (r²SCAN+rVV10): 1.58 eV, direct, at Γ."]}, "run_times": {"this_calculation": ["r²SCAN+rVV10 single point (18 atoms, 20 k-points, spin-polarised): 67 s on 4 vCPUs (AMD EPYC).", "r²SCAN+rVV10 single point (18 atoms, 80 k-points): 15 s on 16 vCPUs (AMD EPYC).", "r²SCAN+rVV10 relaxation (18 atoms, 20 k-points, 7 steps): 23 s on 16 vCPUs (AMD EPYC).", "r²SCAN+rVV10 single point with band energies (18 atoms, 20 k-points, bands at 48 k-points): 22 s on 16 vCPUs (AMD EPYC).", "r²SCAN+rVV10 single point with band energies (18 atoms, 20 k-points, bands at 4 k-points): 32 s on 4 vCPUs (AMD EPYC).", "Together these used 23 vCPU-minutes."]}}